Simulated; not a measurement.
{"formula": "Sr2NiAgAs4", "space_group": "Amm2", "property": "orbital make-up of the electronic states", "method": {"name": "r²SCAN, with Löwdin's projections of the states", "program": "our DFT code", "known_error": "In our tests on 61 crystals, our DFT code and VASP agreed within 0.05 eV on a centre and 1 point on a share nine times in ten, but another choice of orbitals often changes a share by 10 to 60% of itself, and typically moves a centre by 0.1 eV, or by 0.3 for an early metal's d and 0.7 for a metal's p."}, "notes": ["Our DFT code projects the states on free atoms' orbitals, made orthogonal by Löwdin's method, and our own script averages over energy, so counts and shares are approximate.", "A shell's centre is the mean energy of the middle 80% of its filled states, over all its element's atoms, and its marks are the means around their 10% and 90% points. Its count includes its share of the bonds, so a formally empty shell has one too.", "Energies are from the Fermi level, and states are counted down to −12 eV, or −17 for As 4s and As 4p. A shell may have gaps between its marks, so its centre is a mean and needn't be a level. Weight in a distant band can pull a mark far out, and the centre too.", "Densities of states are of both spins, and are converged to about 5%, except beside narrow peaks and in dips. Those at the Fermi level are averaged over about 0.1 eV, so beside a steep edge they take in its tail.", "The rest of the states lies in shells that aren't named, such as most elements' outer s, or in no orbital, as between the atoms. Most metals' empty p shells aren't projected on, so their neighbours' counts and shares take in part of that weight.", "The empty d shell of Sr is projected on for the shares, and not for the counts.", "The d shell of Sr is wide enough to take in part of the neighbours' states, so its weight at the Fermi level can be too high."], "values": {"filled_shells": {"Ni 3d": {"electrons_per_atom": 8.9, "centre_eV": -1.98, "lower_mark_eV": -3.5, "upper_mark_eV": -0.9}, "Ag 4d": {"electrons_per_atom": 9.7, "centre_eV": -5.49, "lower_mark_eV": -6.1, "upper_mark_eV": -3.8}, "As 4s": {"electrons_per_atom": 1.8, "centre_eV": -11.11, "lower_mark_eV": -12.8, "upper_mark_eV": -5.5}, "As 4p": {"electrons_per_atom": 4.0, "centre_eV": -3.29, "lower_mark_eV": -6.4, "upper_mark_eV": -0.9}}, "states_at_the_fermi_level_per_eV_per_atom": 0.46, "mean_states_per_eV_per_atom_in_ranges_from_the_fermi_level": {"−1.5 to 0 eV": 0.54, "−0.3 to 0 eV": 0.4, "0 to 0.3 eV": 0.42, "0 to 1.5 eV": 0.31}, "shares_at_the_fermi_level_percent": {"As 4p": 55, "Ni 3d": 23, "Sr 4d": 11, "As 4s": 4, "Ag 4d": 3, "the rest": 5}, "states_at_the_fermi_level_per_eV_per_atom_of_its_element": {"Sr 4d": 0.2, "Ni 3d": 0.84, "Ag 4d": 0.12, "As 4s": 0.04, "As 4p": 0.51}}, "structure": {"cell": {"a": 4.602, "b": 4.452, "c": 17.029}, "sites": [["Sr", "2a", 0, 0, 0], ["Sr", "2b", 0.5, 0, 0.2106], ["Ni", "2a", 0, 0, 0.7907], ["Ag", "2b", 0.5, 0, 0.4311], ["As", "2a", 0, 0, 0.3494], ["As", "2a", 0, 0, 0.6484], ["As", "2b", 0.5, 0, 0.5802], ["As", "2b", 0.5, 0, 0.8455]], "relaxed_in": "r²SCAN", "starting_structure": "a calculated one from the Open Quantum Materials Database"}, "ground_state": {"method": "r²SCAN", "program": "our DFT code", "energy_above_hull_meV_per_atom": 87, "magnetic_order": "none"}, "notes_on_the_results": {"notes": ["Within 1.5 eV of the Fermi level the density of states, per eV and atom and averaged over about 0.1 eV, is highest (1.09) at the lower end of that range. Within 1.5 eV of the Fermi level it is lowest (0.24) at +0.80 eV."]}, "run_times": {"this_property": ["Our DFT code, r²SCAN single point with density of states, 2 runs (8 atoms, 8×8×8 k-mesh, 3,150-point k-mesh for the density of states): 2.1 to 2.6 min each on 16 vCPUs (Intel Xeon).", "Of these, the runs added for the analysis of the shells (methods run: r²SCAN) used 41 vCPU-minutes.", "Of these, the runs added for the analysis of the Fermi level (methods run: r²SCAN) used 33 vCPU-minutes.", "A calculation may also rest on runs that weren't added for it."]}}